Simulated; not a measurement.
{"formula": "GdPd2Cd", "space_group": "P6_3/mmc", "property": "orbital make-up of the electronic states", "method": {"name": "r²SCAN, with Löwdin's projections of the states", "program": "our DFT code", "known_error": "In our tests on 61 crystals, our DFT code and VASP agreed within 0.05 eV on a centre and 1 point on a share nine times in ten, but another choice of orbitals often changes a share by 10 to 60% of itself, and typically moves a centre by 0.1 eV, or by 0.3 for an early metal's d and 0.7 for a metal's p."}, "notes": ["Our DFT code projects the states on free atoms' orbitals, made orthogonal by Löwdin's method, and our own script averages over energy, so counts and shares are approximate.", "A shell's centre is the mean energy of the middle 80% of its filled states, over all its element's atoms, and its marks are the means around their 10% and 90% points. Its count includes its share of the bonds, so a formally empty shell has one too.", "In our tests against measurement (in arXiv:1505.05245 and arXiv:2007.11150), r²SCAN put the d states of Zn and Cd 1.6 to 3.2 eV too high.", "r²SCAN puts Gd's filled 4f states about 3 eV too high, and its empty ones too low.", "Energies are from the Fermi level, and states are counted down to −12 eV, or −17 for Gd 5d and Cd 4d. A shell may have gaps between its marks, so its centre is a mean and needn't be a level. Weight in a distant band can pull a mark far out, and the centre too.", "Densities of states are of both spins, and are converged to about 5%, except beside narrow peaks and in dips. Those at the Fermi level are averaged over about 0.1 eV, so beside a steep edge they take in its tail.", "The d shell of Gd is wide enough to take in part of the neighbours' states, so its weight in the filled states and at the Fermi level can be too high.", "These states are calculated without spin–orbit coupling, which would split Gd 4f.", "The remaining notes are on the crystal's structure and ground state.", "r²SCAN can choose the wrong magnetic order in a metal."], "caution": "Some of these results are doubtful; see the notes after them.", "values": {"filled_shells": {"Gd 5d": {"electrons_per_atom": 2.1, "centre_eV": -2.5, "lower_mark_eV": -4.9, "upper_mark_eV": -0.3}, "Gd 4f": {"electrons_per_atom": 7.0, "centre_eV": -5.5, "lower_mark_eV": -5.5, "upper_mark_eV": -5.4}, "Pd 4d": {"electrons_per_atom": 9.4, "centre_eV": -3.02, "lower_mark_eV": -4.1, "upper_mark_eV": -1.9}, "Cd 4d": {"electrons_per_atom": 9.9, "centre_eV": -9.05, "lower_mark_eV": -9.1, "upper_mark_eV": -8.9}}, "states_at_the_fermi_level_per_eV_per_atom": 0.43, "mean_states_per_eV_per_atom_in_ranges_from_the_fermi_level": {"−1.5 to 0 eV": 0.44, "−0.3 to 0 eV": 0.41, "0 to 0.3 eV": 0.44, "0 to 1.5 eV": 0.61}, "shares_at_the_fermi_level_percent": {"Gd 5d": 42, "Pd 4d": 14, "Gd 4f": 2, "Cd 4d": 1, "the rest": 42}, "states_at_the_fermi_level_per_eV_per_atom_of_its_element": {"Gd 5d": 0.73, "Gd 4f": 0.027, "Pd 4d": 0.12, "Cd 4d": 0.01}}, "structure": {"cell": {"a": 4.595, "c": 8.882}, "sites": [["Gd", "2c", "1/3", "2/3", 0.25], ["Pd", "4f", "1/3", "2/3", 0.5873], ["Cd", "2a", 0, 0, 0]], "relaxed_in": "r²SCAN", "starting_structure": "a guess, made by putting other elements into another crystal's structure, and relaxing or resizing it with learned potentials"}, "ground_state": {"method": "r²SCAN", "program": "our DFT code", "energy_above_hull_meV_per_atom": 0, "magnetic_order": "ferromagnetic", "kind_of_order_is_decided_in_this_method": false}, "notes_on_the_results": {"notes": ["Within 1.5 eV of the Fermi level the density of states, per eV and atom and averaged over about 0.1 eV, is highest (2.03) at the upper end of that range. Within 1.5 eV of the Fermi level it is lowest (0.34) at −0.65 eV.", "The rest of the states lies in shells that aren't named, such as most elements' outer s, or in no orbital, as between the atoms. At the Fermi level it is so large that the named shells are a poor description. Most metals' empty p shells aren't projected on, so their neighbours' counts and shares take in part of that weight.", "The remaining notes are on the crystal's structure and ground state.", "Learned potentials relaxed some other structures of this formula and put them higher, and DFT didn't calculate them, so one may still be lower.", "The magnetic order is undecided, since the lowest states are too close to rank with confidence."]}, "run_times": {"this_property": ["Our DFT code, r²SCAN single point with density of states (8 atoms, 324 k-points, 2,312-point k-mesh for the density of states, spin-polarised): 2.4 min on 16 vCPUs (Intel Xeon)."]}}